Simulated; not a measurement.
{"formula": "TlMn3(CO3)4", "space_group": "R32", "property": "Bader charges", "method": {"name": "r²SCAN+U (U = 1.7 eV on Mn), with Bader's analysis of the density", "program": "our DFT code", "known_error": "In our tests on over 100 crystals, our DFT code's and VASP's mean charges of an element differed by 0.01 e in the median, and by about 0.3 e at most, in perchlorates, where our DFT code's match a calculation with all the electrons."}, "notes": ["Sites are numbered by element in the order of the structure's list, and are given only where an element's atoms differ by 0.05 e or more.", "A Bader charge is not an oxidation state: in a salt it's usually smaller, and in an alloy it also counts how the atoms share the space.", "Our own script averages the atoms' charges, and gives any maximum of the density on a bond between two like atoms of a non-metal or metalloid to those atoms.", "Electrons between the atoms, as in an electride, count as an atom's unless the density has a maximum there.", "The values leave out spin–orbit coupling.", "The remaining notes are on the crystal's structure and ground state.", "r²SCAN+U can choose the wrong magnetic order, or give one to a crystal that really has none."], "caution": "The crystal's structure or ground state is in some doubt; see the notes after the results.", "structure": {"cell": {"a": 9.811, "c": 8.17}, "sites": [["Tl", "3a", 0, 0, 0], ["Mn", "9d", 0.539, 0, 0], ["C", "3b", 0, 0, 0.5], ["C", "9e", 0.4594, 0, 0.5], ["O", "9e", 0.5906, 0, 0.5], ["O", "9e", 0.8687, 0, 0.5], ["O", "18f", 0.0039, 0.2076, 0.1862]], "relaxed_in": "r²SCAN+U (U = 1.7 eV on Mn)", "starting_structure": "a calculated one from the Alexandria database"}, "values": {"mean_charges_e": {"Tl": 1.18, "Mn": 1.65, "C": 2.37, "O": -1.3}, "charges_of_unlike_sites_e": {"O1": -1.33, "O2": -1.33, "O3": -1.27}, "mean_basin_volumes_Å3": {"Tl": 20.6, "Mn": 10.1, "C": 3.1, "O": 13.7}}, "ground_state": {"method": "r²SCAN+U", "program": "our DFT code", "energy_above_hull_meV_per_atom": 36, "magnetic_order": "ferromagnetic"}, "notes_on_the_results": {"notes": ["The remaining notes are on the crystal's structure and ground state.", "The gap depends on the magnetic order: on the k-points of the final runs in r²SCAN+U, an order with opposed spins at +5.0 meV per Mn has a gap of about 0.4 eV, where the given order has none.", "The crystal comes out as a metal with its U, which suits insulators: a U favours moments, and an order of charges or orbitals that would open a gap can be missed."]}, "run_times": {"this_property": ["Our DFT code, r²SCAN+U single point with Bader charges (20 atoms, 8×8×8 k-mesh, spin-polarised): 57 s on 16 vCPUs (Intel Xeon)."]}}